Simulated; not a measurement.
{"material": "amorphous SiO₂/largely crystalline HfO₂ with an oxide layer of 75% Be and 25% Ta", "family": "dipole layers between amorphous silica and largely crystalline hafnia", "design": {"dopant": "Be", "codopant": "Ta", "share": 25}, "added_cations_1e14_per_cm2": {"Be": 5.44, "Ta": 1.81}, "method": "Learned potentials made this structure. NEP89 quenched the two films, and PET-MAD relaxed them, and then, with every mass set to 25 u, melted the middle of the stack at 5000 K, held it at 3200 K for 4.5 ps, cooled it to 1400 K in 9 ps and then to 100 K, and relaxed it. r²SCAN at 500 eV (PAW, Γ point, dipole correction) then relaxed it for up to 12 steps, towards 0.12 eV/Å. Atoms tagged 0 stayed where the potentials put them, and those tagged 2 moved as one body. The undoped stacks' and crystalline oxides' values were calculated beforehand in the DFT code, with the same PAW files. A threshold shift is the vacuum step of a blank, which is the same stack with a layer of HfO₂, less this stack's.", "check_against_measurements": "This method missed its check: for six elements, differences between mean shifts were 0.32 V off, where 0.25 was allowed and predicting no change gives 0.44. That supports a large change's direction, and not its size. The other quantities are unchecked. No measured shift was compared for Be.", "limits": "There is no silicon channel, gate metal or fixed charge, and the layer was put at the interface by hand. The potentials have no explicit long-range electrostatics. PET-MAD's energies favour large dipoles more than r²SCAN's do, so it probably exaggerates differences between layers. The slab's free faces can set its gap. The melt's height is fixed by an assumed volume for each oxide, which the added thickness mostly repeats.", "note": "This is one small glass. Its step scatters from glass to glass by 0.6 to 1.2 V, depending on the layer, so only the mean of many is a prediction. A state's shares are as the DFT code divides it among the atoms, and another division would give other shares.", "zero_of_the_shifts": "The blank only adds HfO₂ to HfO₂, which should shift nothing, yet its vacuum step lies 0.26 ± 0.05 V from that of the stack with no layer, for an unknown cause. So the zero of these shifts is unsure by about that much, and those from the blank were mostly more negative than the measured ones.", "threshold_shift_of_all_cells_V": {"mean": 0.172, "standard_error": 0.075, "cells": 128, "mean_from_the_stack_with_no_layer": 0.437}, "r2SCAN": {"vacuum_step_hafnia_less_silica_eV": -3.318, "slab_gap_eV": 2.926, "highest_filled_state_shares": {"O": 0.94, "Si": 0.04, "Hf": 0.0, "Be": 0.02, "Ta": 0.0}, "lowest_empty_state_shares": {"O": 0.39, "Si": 0.0, "Hf": 0.6, "Be": 0.0, "Ta": 0.01}, "threshold_shift_V": 1.726, "largest_force_left_eV_per_angstrom": 0.083, "dopants": {"Be": {"effective_coordination_number": 3.29, "oxygen_bond_angstrom": 1.587, "share_of_its_oxygens_on_Si": 0.69, "share_of_its_oxygens_on_Hf": 0.44}, "Ta": {"effective_coordination_number": 4.73, "oxygen_bond_angstrom": 1.925, "share_of_its_oxygens_on_Si": 0.1, "share_of_its_oxygens_on_Hf": 0.9}}, "Si_O_Si_bridges": 39, "oxygens_on_one_Si": 17, "O_O_bonds": 0}, "structure_from_the_learned_potentials": {"cell_angstrom": [10.5, 10.5, 28.0], "elements": "O O O Si O Si O Si O O O Si Si O Si O Si O O Si O O O Si Si O O O Si Si O Si O Si O Si O Si O Si O O Si O Si O O O O Si O O O O O O O O O O Si O Si O Si O O O O O Si O O O O O Hf O Hf Hf Hf Hf O O O O Hf O O Hf O O Hf O O Hf O O Hf O O O Hf O O O O Hf O Hf Hf O O O Hf O Hf O Hf O Hf O O Hf O O O O O O O O O O Hf Hf O Hf O Hf O O Hf O Be Be O Ta O O O O O O O O O Be Be O Ta Be Be", "tags": "0001011001011100000101101101110001101010100110110100101011000011010100011111211122112121222222122211211121212212221112121112222121121121221221121111111111111111111", "positions_angstrom": [[5.747, 2.725, 7.646], [1.735, 3.892, 5.677], [0.318, 4.396, 7.824], [6.388, 2.89, 9.132], [6.294, 5.914, 7.506], [4.476, 3.052, 11.788], [1.075, 4.165, 10.412], [0.259, 4.372, 6.196], [9.318, 0.576, 5.415], [7.683, 8.141, 16.91], [5.131, 6.697, 5.41], [9.623, 9.453, 10.779], [0.33, 5.11, 9.33], [0.442, 3.249, 12.858], [8.843, 1.992, 6.076], [10.344, 5.91, 5.793], [7.461, 5.685, 8.608], [9.013, 8.357, 6.055], [1.593, 8.544, 7.779], [6.74, 8.021, 10.58], [6.5, 4.325, 5.455], [5.696, 8.926, 9.7], [8.679, 2.302, 13.945], [5.953, 2.95, 6.057], [1.559, 8.008, 9.295], [6.172, 7.875, 12.035], [3.918, 0.04, 8.642], [9.416, 5.412, 10.04], [1.432, 7.271, 15.368], [4.258, 8.948, 9.003], [9.634, 3.344, 5.586], [9.035, 6.769, 6.257], [1.346, 0.962, 8.448], [1.611, 3.971, 11.939], [4.632, 1.892, 12.977], [6.416, 5.857, 5.876], [0.389, 8.777, 10.09], [2.049, 9.017, 6.297], [7.209, 1.554, 9.53], [10.226, 0.905, 8.478], [6.954, 6.559, 9.875], [4.352, 7.884, 7.749], [3.193, 3.701, 6.405], [1.255, 6.444, 9.214], [5.327, 4.985, 13.999], [0.735, 9.336, 5.439], [3.012, 8.394, 9.916], [5.025, 4.378, 12.533], [9.304, 1.963, 7.644], [8.238, 1.564, 10.784], [8.743, 6.346, 7.83], [9.842, 10.011, 7.752], [2.097, 5.226, 12.79], [4.4, 3.028, 5.492], [8.216, 8.781, 10.463], [3.531, 5.275, 6.886], [5.276, 3.021, 10.346], [2.884, 2.999, 11.587], [7.236, 1.981, 5.74], [2.794, 10.474, 6.404], [9.833, 9.723, 6.152], [7.792, 6.409, 5.302], [9.535, 3.606, 13.608], [8.864, 2.977, 11.008], [3.943, 6.858, 6.512], [9.585, 0.592, 10.053], [7.516, 4.09, 8.925], [9.962, 9.686, 12.321], [2.828, 7.73, 5.699], [3.059, 2.506, 7.527], [2.815, 0.906, 7.757], [7.716, 0.764, 12.035], [2.079, 0.391, 18.056], [1.787, 5.688, 15.559], [4.179, 7.811, 16.846], [2.72, 8.197, 14.965], [0.632, 5.627, 22.268], [6.619, 5.909, 13.906], [9.214, 4.193, 16.901], [0.676, 1.787, 18.573], [2.383, 8.291, 21.163], [7.631, 5.628, 22.268], [4.022, 2.608, 16.955], [0.62, 3.155, 17.086], [7.632, 6.88, 20.684], [5.848, 2.484, 18.888], [9.381, 8.291, 21.166], [7.693, 2.832, 17.017], [7.63, 4.156, 20.88], [5.878, 3.04, 21.17], [0.63, 9.406, 20.88], [9.38, 4.48, 22.695], [7.633, 0.375, 22.274], [7.629, 1.629, 20.692], [7.402, 0.024, 17.499], [0.631, 0.374, 22.274], [5.886, 9.728, 22.695], [2.381, 4.478, 22.698], [2.481, 4.137, 16.83], [2.423, 2.782, 19.047], [7.634, 9.409, 20.877], [5.895, 7.898, 19.048], [7.469, 6.682, 18.45], [9.366, 2.926, 19.032], [5.876, 1.672, 22.646], [9.602, 5.744, 18.156], [2.379, 6.92, 22.636], [0.786, 6.862, 18.602], [5.881, 6.923, 22.638], [4.13, 5.627, 22.266], [5.877, 4.021, 17.196], [4.128, 4.154, 20.878], [9.379, 9.726, 22.698], [9.383, 1.67, 22.646], [2.897, 9.43, 16.743], [9.438, 8.171, 18.957], [6.294, 9.749, 15.806], [2.378, 1.668, 22.649], [9.4, 8.96, 14.044], [5.878, 4.482, 22.692], [3.964, 1.382, 18.544], [5.927, 5.378, 18.827], [4.589, 10.3, 17.52], [2.379, 3.037, 21.173], [0.631, 6.879, 20.683], [4.131, 6.88, 20.682], [2.384, 9.725, 22.693], [2.145, 5.496, 18.398], [9.384, 6.921, 22.64], [7.763, 10.21, 14.508], [2.5, 8.055, 19.059], [0.631, 1.627, 20.691], [4.214, 5.169, 17.102], [5.689, 1.074, 15.405], [9.379, 3.039, 21.172], [4.195, 6.705, 18.52], [4.128, 1.628, 20.691], [5.884, 8.291, 21.164], [0.212, 7.526, 14.411], [4.133, 0.375, 22.273], [4.136, 9.407, 20.879], [9.59, 0.433, 18.593], [7.783, 1.658, 18.597], [0.631, 4.154, 20.881], [8.084, 6.004, 13.45], [4.22, 7.467, 15.1], [3.068, 0.478, 15.334], [9.016, 9.412, 17.503], [4.103, 5.97, 14.446], [2.89, 3.53, 14.868], [8.823, 4.846, 12.704], [9.659, 4.42, 15.04], [8.18, 7.549, 13.6], [1.128, 7.923, 16.881], [7.434, 5.335, 16.866], [5.535, 3.772, 15.102], [5.536, 8.31, 14.669], [6.486, 7.591, 13.494], [7.951, 1.044, 13.527], [9.95, 9.724, 15.982], [4.135, 1.948, 14.822], [2.668, 5.124, 14.198], [8.96, 4.475, 11.149]]}, "structure_after_r2SCAN": {"cell_angstrom": [10.5, 10.5, 28.0], "elements": "O O O Si O Si O Si O O O Si Si O Si O Si O O Si O O O Si Si O O O Si Si O Si O Si O Si O Si O Si O O Si O Si O O O O Si O O O O O O O O O O Si O Si O Si O O O O O Si O O O O O Hf O Hf Hf Hf Hf O O O O Hf O O Hf O O Hf O O Hf O O Hf O O O Hf O O O O Hf O Hf Hf O O O Hf O Hf O Hf O Hf O O Hf O O O O O O O O O O Hf Hf O Hf O Hf O O Hf O Be Be O Ta O O O O O O O O O Be Be O Ta Be Be", "tags": "0001011001011100000101101101110001101010100110110100101011000011010100011111211122112121222222122211211121212212221112121112222121121121221221121111111111111111111", "positions_angstrom": [[5.747, 2.725, 7.646], [1.735, 3.892, 5.677], [0.318, 4.396, 7.824], [6.48, 2.84, 9.075], [6.294, 5.914, 7.506], [4.722, 2.97, 11.718], [1.322, 4.133, 10.347], [0.259, 4.372, 6.196], [9.318, 0.576, 5.415], [8.458, 8.072, 16.686], [5.131, 6.697, 5.41], [9.717, 9.432, 10.706], [0.493, 5.08, 9.311], [0.772, 3.069, 12.709], [8.843, 1.992, 6.076], [10.344, 5.91, 5.793], [7.461, 5.685, 8.608], [9.013, 8.357, 6.055], [1.593, 8.544, 7.779], [6.829, 8.052, 10.536], [6.5, 4.325, 5.455], [5.737, 8.919, 9.682], [9.056, 2.222, 13.904], [5.953, 2.95, 6.057], [1.639, 7.964, 9.268], [6.374, 7.936, 12.031], [3.918, 0.04, 8.642], [9.613, 5.387, 10.064], [1.992, 7.248, 15.208], [4.289, 8.955, 8.991], [9.634, 3.344, 5.586], [9.035, 6.769, 6.257], [1.346, 0.962, 8.448], [1.898, 3.89, 11.847], [4.994, 1.791, 12.847], [6.416, 5.857, 5.876], [0.417, 8.652, 10.045], [2.049, 9.017, 6.297], [7.309, 1.513, 9.498], [10.226, 0.905, 8.478], [7.032, 6.564, 9.89], [4.352, 7.884, 7.749], [3.193, 3.701, 6.405], [1.434, 6.391, 9.159], [5.783, 4.928, 13.836], [0.735, 9.336, 5.439], [3.061, 8.397, 9.922], [5.337, 4.285, 12.432], [9.304, 1.963, 7.644], [8.332, 1.534, 10.758], [8.743, 6.346, 7.83], [9.842, 10.011, 7.752], [2.408, 5.111, 12.746], [4.4, 3.028, 5.492], [8.286, 8.827, 10.399], [3.531, 5.275, 6.886], [5.391, 2.959, 10.261], [3.141, 2.887, 11.551], [7.236, 1.981, 5.74], [2.794, 10.474, 6.404], [9.833, 9.723, 6.152], [7.792, 6.409, 5.302], [9.936, 3.484, 13.518], [9.016, 2.925, 10.925], [3.943, 6.858, 6.512], [9.658, 0.564, 10.041], [7.516, 4.09, 8.925], [10.188, 9.733, 12.213], [2.828, 7.73, 5.699], [3.059, 2.506, 7.527], [2.815, 0.906, 7.757], [7.848, 0.766, 12.042], [2.827, 0.354, 17.947], [2.341, 5.673, 15.512], [4.798, 7.728, 16.686], [3.294, 8.158, 14.838], [1.41, 5.623, 22.053], [7.048, 5.876, 13.694], [9.954, 4.132, 16.765], [1.426, 1.75, 18.377], [3.161, 8.287, 20.948], [8.409, 5.623, 22.053], [4.728, 2.554, 16.782], [1.357, 3.124, 16.926], [8.41, 6.876, 20.469], [6.598, 2.451, 18.679], [10.159, 8.286, 20.951], [8.438, 2.772, 16.818], [8.408, 4.152, 20.665], [6.656, 3.036, 20.955], [1.408, 9.402, 20.665], [10.158, 4.475, 22.48], [8.411, 0.371, 22.059], [8.407, 1.625, 20.477], [8.107, -0.062, 17.373], [1.409, 0.37, 22.059], [6.664, 9.724, 22.48], [3.159, 4.473, 22.482], [3.202, 4.113, 16.718], [3.184, 2.776, 18.84], [8.412, 9.404, 20.662], [6.663, 7.879, 18.825], [8.233, 6.645, 18.236], [10.112, 2.9, 18.835], [6.654, 1.668, 22.431], [10.338, 5.722, 18.004], [3.158, 6.916, 22.42], [1.516, 6.836, 18.41], [6.659, 6.918, 22.422], [4.908, 5.623, 22.051], [6.626, 3.978, 16.968], [4.906, 4.15, 20.662], [10.157, 9.722, 22.483], [10.161, 1.666, 22.431], [3.527, 9.344, 16.643], [10.196, 8.175, 18.775], [6.864, 9.689, 15.751], [3.157, 1.663, 22.433], [9.886, 8.874, 13.905], [6.657, 4.478, 22.477], [4.71, 1.34, 18.348], [6.694, 5.345, 18.626], [5.3, 10.224, 17.336], [3.157, 3.033, 20.958], [1.409, 6.875, 20.467], [4.91, 6.876, 20.467], [3.162, 9.721, 22.478], [2.918, 5.502, 18.283], [10.162, 6.916, 22.425], [8.316, 10.118, 14.449], [3.234, 8.08, 18.839], [1.409, 1.623, 20.476], [4.953, 5.109, 16.95], [6.3, 1.008, 15.193], [10.157, 3.035, 20.956], [4.944, 6.644, 18.334], [4.906, 1.624, 20.475], [6.662, 8.287, 20.948], [0.753, 7.466, 14.268], [4.911, 0.37, 22.058], [4.914, 9.403, 20.664], [10.342, 0.423, 18.334], [8.529, 1.607, 18.384], [1.409, 4.15, 20.665], [8.514, 5.96, 13.286], [4.775, 7.409, 14.954], [3.65, 0.413, 15.264], [9.758, 9.372, 17.269], [4.575, 5.912, 14.318], [3.473, 3.486, 14.767], [9.22, 4.74, 12.666], [10.294, 4.293, 14.905], [8.648, 7.493, 13.395], [1.701, 7.95, 16.722], [8.182, 5.284, 16.67], [6.135, 3.734, 14.926], [6.116, 8.246, 14.623], [6.938, 7.565, 13.375], [8.31, 0.972, 13.492], [10.63, 9.763, 15.736], [4.704, 1.862, 14.708], [3.13, 5.034, 14.08], [9.2, 4.395, 11.109]]}, "run_times": ["melt and quench of 2 cells with the learned potential PET-MAD, 64 runs (163 atoms): 3,108 to 7,064 s each on 4 vCPUs (AMD EPYC).", "r²SCAN relaxation, 128 runs (163 atoms): 104 to 1,560 s each on 16 vCPUs (AMD EPYC, Intel Xeon).", "HSE06 single point, 4 runs (163 atoms): 369 to 661 s each on 16 vCPUs (AMD EPYC, Intel Xeon)."]}